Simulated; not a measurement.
{"formula": "La3Pd7Sb4", "space_group": "C2/m", "property": "Mössbauer parameters", "of": {"nucleus": "121Sb"}, "method": {"name": "r²SCAN", "program": "dft", "known_error": "In our tests its isomer shifts missed 16 measured ones by 0.5 mm/s on average, and its quadrupole couplings missed 83 measured ones of various elements, three of them Sb's, by 10% in the median."}, "notes": ["The parameters are for atoms at rest. Velocities are for the γ ray of 37.13 keV. The coupling is eQVzz, for the ground level's tabulated quadrupole moment Q of −543 mb (Stone, IAEA, INDC(NDS)-0833, 2021). A site's number counts its element's sites in the structure's order.", "The isomer shift is against InSb, from the density at the nucleus by a straight line that is fitted to the measured shifts of 16 sites. In our tests that line put InSb itself at +0.47 mm/s, and not at zero. How well it ranks similar crystals hasn't been tested.", "Spin–orbit coupling is left out, which can move the gradients at and beside Sb. In our tests it moved some heavy elements' by next to nothing, and Bi's in Bi₂Se₃ by over half."], "values": {"sites": {"Sb1": {"isomer_shift_mm_per_s": 1.63, "quadrupole_coupling_mm_per_s": 7.56, "Vzz_1e21_V_per_m2": -17.2, "asymmetry": 0.53, "Vzz_axis": "at 48° to its shortest bond (to Pd)"}, "Sb2": {"isomer_shift_mm_per_s": 1.6, "quadrupole_coupling_mm_per_s": -3.64, "Vzz_1e21_V_per_m2": 8.3, "asymmetry": 0.51, "Vzz_axis": "at 25° to its shortest bond (to Pd)"}}, "mean_isomer_shift_mm_per_s": 1.62}, "structure": {"cell": {"a": 16.517, "b": 4.494, "c": 10.076, "beta": 126.52}, "sites": [["La", "2a", 0, 0, 0], ["La", "4i", 0.3259, 0, 0.315], ["Pd", "2c", 0, 0, 0.5], ["Pd", "4i", 0.1323, 0, 0.8642], ["Pd", "4i", 0.3124, 0, 0.6725], ["Pd", "4i", 0.4995, 0, 0.2847], ["Sb", "4i", 0.1165, 0, 0.393], ["Sb", "4i", 0.3315, 0, 0.958]], "relaxed_in": "r²SCAN", "starting_structure": "a calculated one from the Alexandria database"}, "ground_state": {"method": "r²SCAN", "program": "dft", "energy_above_hull_meV_per_atom": 13, "magnetic_order": "none"}, "notes_on_the_results": {"notes": ["By Löwdin's projections, Sb1's valence shell holds 1.52 s and 3.60 p electrons, of which the p orbital along the axis of Vzz holds 1.27 electrons, and the two across it 1.16 each on average; Sb2's valence shell holds 1.52 s and 3.65 p electrons, of which the p orbital along the axis of Vzz holds 1.18 electrons, and the two across it 1.24 each on average. These counts move charge from anions to cations, so they compare only between sites with like neighbours, and to about 0.03 electron. In our tests an imbalance of under 0.2 electron followed the gradient poorly. In a few test crystals an s electron was worth about −19 mm/s of shift, and a p electron +1."]}, "run_times": {"this_property": ["r²SCAN single point with electric field gradients, 2 runs (14 atoms): 41 s (288 k-points) and 61 s (675 k-points) on 16 vCPUs (Intel Xeon).", "r²SCAN single point (14 atoms, 288 k-points): 19 s on 16 vCPUs (AMD EPYC).", "Together these used 32 vCPU-minutes."]}}